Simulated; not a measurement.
{"film": "amorphous In–Zn oxide (In:Zn = 1:5)", "defect": "one H in an oxygen vacancy", "series": "Single H atoms in oxygen vacancies in amorphous In–Zn oxide (In:Zn = 1:5), from site to site", "method": "Plane-wave PAW DFT in our DFT code, at the one k-point (¼, ¼, ¼) and at the film's own fixed lattice. r²SCAN found the structures, with the middle of a smooth cutoff at 330 eV in the searches and then at 540 eV. HSE06, DD-PBE0 and HISS are single points at those structures, at 510 eV. DD-PBE0 has 1/ε∞ = 0.253 of exact exchange, by the film's calculated ε∞, and HISS is a double range-separated hybrid. An even number of electrons was relaxed without spin, and then tested for a lower magnetic state in r²SCAN, but in the hybrids only at saddles with a narrow gap. \"HSE06, relaxed\" is no single point, but has each structure converged again in HSE06. At each charge DFT relaxed starting structures about the site, and for a full shell that stayed there a learned potential proposed more. The lowest form at the site was taken, which needn't be the lowest in the cell. Where hops were searched, it then settled, step by step, into any lower minimum that it reaches with its electrons kept, either over less than 0.2 eV or, if that minimum is no hop away, by a way no higher than its lowest hop. Values are for the settled form unless they say otherwise. Only forms with the H on metal were searched, and a hydroxyl beside trapped electrons may lie lower. Further electrons count as the defect's if a metal within 4.2 Å of the H has a good share of them, so their trap may be a new bond beside it. Some starts at −1 moved metals or an O by 1 to 3 Å to make room for one, and how fast such a form arises is unknown. The learned potential followed up only the first round of those starts, and only where that gave a new or lower form. A formation energy has the Fermi level at the conduction edge, counts O from ½O₂ and H from ½H₂ at rest, and has Kumagai and Oba's correction for a charge's images. A level (q/q′) is the Fermi level at which those charges tie. Levels are counted from the same method's conduction edge in the perfect cell, with its atoms at rest, so a negative one is in the gap and a positive one in the band. That edge is at Γ, from a 2×2×2 mesh. Electrons that spread over more than a quarter of the atoms are the band's, and give no value. Atoms' shares and charges, lengths and harmonic wavenumbers are r²SCAN's. A free energy adds the ideal gas and three modes for each atom that comes or goes, and no other change in the film's vibrations or edges. To see whether the glass itself had relaxed, each full shell's form was undone, with any missing O put back in the best of up to 25 holes. A form one hop away wasn't, and may include such a gain. It's the end of one of the lowest few hops, and others may end lower. In, Ga and Zn count as bonded to O within 2.65, 2.35 and 2.5 Å, and to H within 2.45, 2.2 and 2.25. A bond to O is broken or made if it passes that by 0.15 Å on both sides. Coordinates are in Å from the O, the vacant site, the H or the middle of two H.", "film's_making": "The film is modelled by 6 cubic, periodic and stoichiometric cells of 150 atoms, with no surface and no hydrogen of their own. A learned potential cooled each from a melt, at 30 K/ps from 1,900 to 700 K, at no pressure. Most compositions were cooled more slowly, but those like this one then tend to crystallise. 2 more of this film's cells were dropped for beginning to crystallise. r²SCAN relaxed the cells to zero pressure, though a cube keeps a shear stress of about 1 GPa, and aged them: it put a vacancy (neutral, and +2) or a proton at each O, or a hydride beside each metal atom, relaxed, undid that and relaxed again, and kept any form that was over 0.04 eV lower with no O–O or metal–metal bond. A wider search can still find lower ones. A sputtered or ALD film isn't made so, and its structure may differ.", "known_errors": "At 34 sites r²SCAN's search was repeated with twice the effort and another seed. Of their 60 forms, 49 kept their energy within 0.05 eV. Seven came out lower, by up to 0.4 eV (about 30% of r²SCAN's gap), and four higher, by up to 0.75. Forms in five compositions were relaxed again in cells eight times as large, in r²SCAN at the lower cutoff and with no new search. Some bare vacancies then gave their electrons to the band, and fell by 0.4 to 1.5 eV (30% of r²SCAN's gap or more), so the small cell can hold forms that a film wouldn't. They were all three neutral ones whose filled level lay within 0.3 eV of the conduction edge, three of 13 from there to 0.7, and seven of nine at +1 within 0.6, but none of 13 deeper forms. With electrons kept at the defect, 39 levels moved by 0.05 eV (root mean square; 4% of that gap), and 81 formation energies by 0.06, but 20 others, in which more than five atoms move over 0.5 Å, by 0.18 (15%). At the same structures, 16 r²SCAN levels differed in VASP by 0.04 eV, and 40 formation energies by 0.07 (root mean squares; 3 and 5% of the gap). From each method's conduction edge, 29 levels lay on average 0.57 eV higher in r²SCAN than in the RPA with G₀W₀'s edge, and 0.40 higher in HSE06 (19 and 14% of G₀W₀'s gap). DD-PBE0's and HISS's differed from the RPA's by 2 and 5% of it (root mean squares), though their gaps are 17% wider. Those tests were made before starts that rearrange the film were added at −1. With about twice the starts, that form's energy then stayed within 0.05 eV at 11 of 16 sites, fell at two, by up to 0.7 eV (about half of r²SCAN's gap), and rose at three, by up to 0.5. In cells eight times as large, 20 forms with two electrons trapped beside one H were relaxed again too. Five of the nine whose filled level lay over r²SCAN's conduction edge or within 0.3 eV of it gave them to the band, but none of 11 deeper ones. With their electrons kept, their levels moved by 0.05 eV (root mean square; 3% of r²SCAN's gap). ", "lab_check": "We found no measured thermodynamic level or formation energy of this defect in an amorphous film, so those and their trends with composition are unchecked. In crystalline ZnO, r²SCAN makes H on an O site a shallow donor, as is observed. Five of hydrogen's harmonic wavenumbers in crystalline ZnO and In₂O₃ were 5.3% from measured ones in r²SCAN (root mean square, with the stretches' anharmonicity taken out), which just misses our bar of 5%. This defect's two were 8% low and 5% high. HSE06's gap of amorphous InGaZnO₄ is 21% under measured ones, and DD-PBE0's and HISS's are 8 to 9% over.", "cell": {"atoms": "In12 Zn60 O78", "side_Å": 12.24, "film's_density_g/cm³": 5.92}, "site": "cell 2, site 143 (InZn3), an O that was chosen at random, apart from its cell's others", "that_O_in_the_perfect_film": {"its_metals_(and_how_many_O_each_has)": "Zn at 1.96 Å (4 O), Zn at 1.98 Å (4 O), Zn at 2.00 Å (4 O), In at 2.23 Å (5 O)", "Bader_charge_e": -1.28, "electron's_potential_energy_over_the_mean_at_O_eV": -0.1, "atoms_within_3.5_Å_xyz": "O 0.00 0.00 0.00; Zn -0.56 -1.78 -0.60; Zn 1.43 0.68 -1.18; Zn 0.53 0.05 1.93; In -1.77 1.19 0.64; O -1.30 2.06 -1.31; O 1.20 -2.64 -0.39; O -0.58 1.72 2.30; O -1.28 -1.44 -2.34; Zn -1.80 0.49 -2.46; O 2.41 0.21 1.93; O -0.53 -1.20 2.89; Zn 2.83 -1.65 -0.68; O 1.15 0.22 -3.16; O -3.06 -0.35 1.38; O 2.07 2.49 -1.14"}, "cell's_gap_eV": {"r²SCAN": 0.86, "HSE06": 1.95, "DD-PBE0": 2.67, "HISS": 2.81, "HSE06, relaxed": 1.99}, "calculated_static_permittivity_in_the_correction": 12.1, "charges": [{"charge": "+1", "starting_structures": "28", "hydrogen_is": "H on metal", "hydrogen": [{"nearest_O_Å": 2.749, "its_metals": "Zn at 1.71 Å (3 O), Zn at 1.84 Å (3 O), In at 2.15 Å (4 O)", "Bader_charge_e": -0.48}], "from_the_chosen_site_Å": 0.55, "film's_change": {"furthest_move": "Zn by 0.79 Å", "move_over_0.5_Å": "1 Zn"}, "atoms_within_3.5_Å_xyz": "H 0.00 0.00 0.00; Zn -0.23 -1.48 -0.83; Zn 0.81 0.24 1.63; In -1.53 1.44 0.47; O -0.85 2.18 -1.45; O -0.21 1.95 1.99; O -0.21 -0.98 2.64; O 1.53 -2.32 -0.67; O -0.83 -1.16 -2.60; O -2.76 -0.13 1.13; O -1.74 -2.58 -0.10; O 2.67 0.42 1.57; Zn -1.43 0.74 -2.73; Zn -0.80 -2.62 1.63; Zn 2.41 1.07 -1.99", "H's_wavenumbers_cm⁻¹": [1368, 894, 630], "formation_energy_eV": {"r²SCAN": 3.03, "HSE06": 3.03, "DD-PBE0": 3.36, "HISS": 3.55, "HSE06, relaxed": 3.05}, "of_which_the_images'_correction_in_r²SCAN_eV": 0.13, "a_lower_form_one_hop_away": {"hop": "H moves among the metals", "barrier_in_r²SCAN_eV": 0.72, "formation_energy_eV": {"r²SCAN": 2.68, "HSE06": 2.73, "DD-PBE0": 3.05, "HISS": 3.29, "HSE06, relaxed": 2.75}}, "to_add_for_a_free_energy_eV": {"for its O, against 0.2 bar of O₂": {"100 °C": -0.39}, "for its H, against 0.05 bar of H₂": {"100 °C": 0.29, "250 °C": 0.41}, "note": "Those two gases can't be in equilibrium together. In H₂, water sets a far lower potential for O, which wasn't calculated."}}, {"charge": "0", "starting_structures": "6, of which 6 gave electrons to the conduction band", "no_form": "r²SCAN found none here, and the hybrids weren't tried."}, {"charge": "−1", "starting_structures": "74, of which 52 gave electrons to the conduction band, 2 went to another place or bonding and 2 trapped their charge elsewhere in the film", "hydrogen_is": "H on metal", "hydrogen": [{"nearest_O_Å": 2.341, "its_metals": "Zn at 1.56 Å (3 O), Zn at 1.93 Å (4 O), Zn at 2.07 Å (3 O)", "Bader_charge_e": -0.43}], "trapped_electrons": {"of_the_highest_filled_level": "In with 4 O has 13% (and gains 0.52 e), Zn with 3 O has 13% (and gains 0.40 e), Zn with 3 O has 7% (and gains 0.20 e)", "closest_of_those_metals": "In–Zn at 2.65 Å, against 2.87 in the perfect film"}, "from_the_chosen_site_Å": 1.32, "film's_change": {"furthest_move": "Zn by 0.51 Å", "move_over_0.5_Å": "1 Zn"}, "atoms_within_3.5_Å_xyz": "H 0.00 0.00 0.00; Zn 0.67 1.10 -0.88; Zn 1.54 -1.16 0.06; Zn -1.71 -1.14 0.27; O -0.05 -2.31 0.38; Zn -0.73 0.24 2.51; O 2.63 0.54 -0.03; O 0.13 0.57 -2.76; O 1.14 0.44 2.58; O -2.25 -1.12 -1.59; O 1.10 2.91 -0.59; Zn -0.78 -1.13 -2.93; O -2.26 2.27 -0.64; In -2.87 1.22 1.30; O 2.49 -1.37 -1.88; Zn -2.87 0.77 -1.79", "H's_wavenumbers_cm⁻¹": [1814, 778, 503], "trapped_electrons'_Kohn–Sham_level_eV": {"r²SCAN": 0.35, "HSE06": -0.21, "DD-PBE0": -0.89, "HISS": -0.66, "HSE06, relaxed": -0.27}, "formation_energy_eV": {"r²SCAN": 4.84, "HSE06": 4.41, "DD-PBE0": 4.11, "HISS": 4.4, "HSE06, relaxed": 4.38}, "of_which_the_images'_correction_in_r²SCAN_eV": 0.11, "to_add_for_a_free_energy_eV": {"for its O, against 0.2 bar of O₂": {"100 °C": -0.39}, "for its H, against 0.05 bar of H₂": {"100 °C": 0.3}, "note": "Those two gases can't be in equilibrium together. In H₂, water sets a far lower potential for O, which wasn't calculated."}}], "level_(+1/−1)_from_the_conduction_edge_eV": {"r²SCAN": 0.9, "HSE06": 0.69, "DD-PBE0": 0.38, "HISS": 0.43, "HSE06, relaxed": 0.67}, "that_level_with_the_lower_forms_one_hop_away_eV": {"r²SCAN": 1.08, "HSE06": 0.84, "DD-PBE0": 0.53, "HISS": 0.55, "HSE06, relaxed": 0.82}, "stable_charge_at_the_conduction_edge,_before_any_hop": {"r²SCAN": "+1", "HSE06": "+1", "DD-PBE0": "+1", "HISS": "+1", "HSE06, relaxed": "+1"}, "those_methods_agree_on_it": true, "formation_energy_of_this_site's_vacancy_with_no_H,_before_any_settling_elsewhere,_by_charge_eV": {"+2": {"r²SCAN": 3.5, "HSE06": 3.74, "DD-PBE0": 4.39, "HISS": 4.7, "HSE06, relaxed": 3.76}, "0": {"r²SCAN": 3.78, "HSE06": 3.55, "DD-PBE0": 3.57, "HISS": 3.97, "HSE06, relaxed": 3.54}}, "energy_of_filling_it_from_H₂,_for_each_H,_with_electrons_at_the_conduction_edge_eV": {"from charge 0 to +1": {"r²SCAN": -0.75, "HSE06": -0.52, "DD-PBE0": -0.22, "HISS": -0.43, "HSE06, relaxed": -0.5}, "from charge +2 to +1": {"r²SCAN": -0.46, "HSE06": -0.71, "DD-PBE0": -1.04, "HISS": -1.15, "HSE06, relaxed": -0.72}}, "notes": ["At charge −1, in r²SCAN, HSE06 and relaxed HSE06, the highest filled level lies over the conduction edge or within 0.3 eV of it, so in a larger cell the band may take its electrons."], "note_on_the_runs": "A run of rough relaxations has up to four, with the time of all and the steps of the longest.", "run_times": ["rough r²SCAN relaxations of a search, in our DFT code, 44 runs (150 atoms): 68 to 1,453 s each on 4 vCPUs (AMD EPYC, Intel Xeon).", "relaxations with a learned potential, and not DFT, 2 runs (150 atoms): 5 s each on one shared H100.", "r²SCAN relaxation and single point, in our DFT code, 3 runs (150 atoms): 249 to 749 s each on 8 vCPUs (Intel Xeon).", "single points in HSE06, DD-PBE0, HISS, with the search for lower states, in our DFT code, 3 runs (150 atoms): 39 to 47 s each on one H100.", "HSE06 relaxation and single point, in our DFT code, 3 runs (150 atoms): 21 to 27 s each on one H100.", "r²SCAN force constants by finite differences, in our DFT code, 3 runs (150 atoms): 167 to 394 s each on 8 vCPUs (AMD EPYC, Intel Xeon).", "the molecule O₂ in each method, in our DFT code (2 atoms): 44 s on one H200.", "the molecule H₂ in each method, in our DFT code (2 atoms): 64 s on one H200.", "single points in r²SCAN, HSE06, DD-PBE0, HISS, with the search for lower states, in our DFT code (150 atoms): 101 s on one H100.", "single points in HSE06, with the search for lower states, in our DFT code (150 atoms): 36 s on one H100."]}